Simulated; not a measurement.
{"formula": "Hf7ZrO16", "space_group": "P-1", "property": "spin–orbit splittings at the band edges", "method": {"name": "r²SCAN with spin–orbit coupling", "program": "dft", "known_error": "In our tests on 11 semiconductors with no atom heavier than tellurium, r²SCAN's split-off energies were typically 5% under the measured ones (in Carrier and Wei, arXiv:cond-mat/0403409), while its gaps are usually too narrow, and its spin splittings have had only one test against measurement (Sakano et al., arXiv:1205.3005)."}, "notes": ["The bands, and so the gap, were made self-consistent with spin–orbit coupling, with no atom moved.", "The crystal has an inversion, which with time reversal keeps every level twofold, so no band's spins are split.", "Coordinates of k are in the reciprocal axes of the conventional cell.", "The remaining notes are on the crystal's structure and ground state.", "The gap in r²SCAN is typically 20 to 30% too narrow, by our tests."], "structure": {"cell": {"a": 8.501, "b": 8.502, "c": 9.49, "alpha": 110.88, "beta": 108.04, "gamma": 104.81}, "sites": [["Hf", "2i", 0.1248, 0.1172, 0.284], ["Hf", "2i", 0.1249, 0.6171, 0.784], ["Hf", "2i", 0.1667, 0.4087, 0.0337], ["Hf", "2i", 0.166, 0.9085, 0.5341], ["Hf", "2i", 0.3331, 0.091, 0.9659], ["Hf", "2i", 0.3327, 0.59, 0.4655], ["Hf", "2i", 0.375, 0.3833, 0.7161], ["Zr", "2i", 0.3758, 0.8832, 0.2169], ["O", "2i", 0.0886, 0.1317, 0.887], ["O", "2i", 0.0887, 0.6315, 0.387], ["O", "2i", 0.1094, 0.6458, 0.0139], ["O", "2i", 0.1103, 0.1475, 0.5154], ["O", "2i", 0.1317, 0.345, 0.2349], ["O", "2i", 0.1318, 0.8452, 0.7348], ["O", "2i", 0.2442, 0.9525, 0.3635], ["O", "2i", 0.2447, 0.4518, 0.8629], ["O", "2i", 0.2551, 0.0494, 0.1371], ["O", "2i", 0.2552, 0.5479, 0.637], ["O", "2i", 0.3667, 0.1546, 0.7648], ["O", "2i", 0.3678, 0.6529, 0.2649], ["O", "2i", 0.3896, 0.3528, 0.4847], ["O", "2i", 0.3895, 0.8528, 0.9837], ["O", "2i", 0.4098, 0.8668, 0.612], ["O", "2i", 0.4113, 0.368, 0.1122]], "relaxed_in": "r²SCAN", "starting_structure": "an ordered model of a disordered alloy, made by putting other elements into a structure from the Materials Project or the Crystallography Open Database and relaxing it with the learned potential PET-OMat"}, "values": {"r²SCAN_gap_without_the_coupling_eV": 4.5, "r²SCAN_gap_with_the_coupling_eV": 4.49, "valence_top_at": "Γ", "conduction_bottom_at": "zone-boundary point k = (0.5, −0.5, 0.5)", "valence_spin_splitting_meV": 0, "valence_spin_splitting_coefficient_α_eV_Å": 0, "conduction_spin_splitting_meV": 0, "conduction_spin_splitting_coefficient_α_eV_Å": 0}, "ground_state": {"method": "r²SCAN", "program": "dft", "energy_above_hull_meV_per_atom": 0, "magnetic_order": "none"}, "notes_on_the_results": {"notes": ["Without the coupling, neither edge is a threefold level that lies clear of the other bands, so no split-off energy is given."]}, "run_times": {"this_property": ["r²SCAN+SOC single point with band energies (48 atoms, 3×3×3 k-mesh, with a search for the band edges over many further k-points): 86 s on 16 vCPUs (AMD EPYC)."]}}